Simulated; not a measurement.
{"formula": "CoPSe", "space_group": "Pbca", "property": "point defect", "of": {"defect": "F on Se's site"}, "method": {"name": "r²SCAN supercell at one k-point, searched from several starting structures in PBEsol, corrected for its size, and set against HSE06's band edges", "program": "VASP 6.6.1, with our DFT code for the band edges and the permittivity, and pydefect 0.10.1 for the correction"}, "notes": ["Charges from +1 to −1 were calculated, in a supercell of 96 atoms whose images lie 11.3 Å apart. There, at one mean-value k-point, away from Γ, VASP relaxed eleven defect structures with PBEsol, and then, with r²SCAN, the best at each charge that the defect held. A relaxation stops, often at its first step in the second functional, once it is predicted to gain under 4 meV more in the first or 8 meV in the second, and that gain is counted. One that runs out of steps may have up to 50 meV left. The size correction (after Kumagai and Oba) uses a static permittivity of 22 to 23 by axis.", "F₂ is taken as no richer than at 1000 K and 1 bar, and all else is at 0 K.", "Only the nearest neighbours are listed, so longer bonds may be left out. HSE06 may make the gap of a non-magnetic compound of Co far too wide, as it does pyrite's by over 1 eV, so levels may lie nearer one edge or both than is given. The edges' error also passes into the formation energies of charged states, and of those with a shallow or localised carrier."], "caution": "Some of these results are doubtful; see the notes after them.", "structure": {"cell": {"a": 5.577, "b": 5.659, "c": 11.191}, "sites": [["Co", "8c", 0.0135, 0.1787, 0.1198], ["P", "8c", 0.1264, 0.6807, 0.5648], ["Se", "8c", 0.1184, 0.0703, 0.3237]], "relaxed_in": "r²SCAN", "starting_structure": "a calculated one from the Materials Project"}, "values": {"host_band_gap_eV": 1.47, "stable_charges": [1, 0], "further_charges_may_be_stable": true, "transition_levels": [{"charges": "+1/0", "above_valence_band_eV": 1.12, "below_conduction_band_eV": 0.35}], "formation_energy_with_fermi_level_at_valence_band_top_eV": {"+1": 1.4, "0": 2.52}, "formation_energy_with_fermi_level_in_mid_gap_eV": 2.14, "growth_for_these_energies": {"favours_the_defect": "most", "chemical_potentials_from_elements_at_0_K_eV": {"F": -3.22, "Se": -0.42}, "in_equilibrium_with": ["solid CoP from the Materials Project", "solid Co₂P (structure by analogy)", "solid PF₅ from the Materials Project"]}, "unpaired_electrons": {"+1": 0, "0": 1}}, "ground_state": {"method": "r²SCAN", "program": "our DFT code", "energy_above_hull_meV_per_atom": 0, "magnetic_order": "none"}, "notes_on_the_results": {"notes": ["Aligned by the mean electrostatic potential, HSE06's valence-band top lies 0.32 eV below r²SCAN's, and its conduction-band bottom 0.32 eV above r²SCAN's, whose gap is 0.82 eV with the supercell's settings. Unless it is said below, a deep level stays put while those edges move, so its depth changes by that edge's shift.", "At a charge of 0 the electron has a wide orbital made of the band's own states, so that electron's energy is counted from the conduction-band bottom, and moves with it from r²SCAN to HSE06.", "At a charge of +1, it has 3 Co at 2.14 to 2.63 Å and 1 P at 2.37 Å, where Se had 1 P at 2.33 Å and 3 Co at 2.37 to 2.43 Å. At a charge of 0, with one unpaired electron and 57% of the atoms' spin on one Co, it has 1 P at 1.74 Å and 1 Co at 2.62 Å, where Se had 1 P at 2.33 Å and 3 Co at 2.37 to 2.43 Å (of which 2 Co are now 2.68 Å away), and lies 0.5 Å off the site.", "The following capture's numbers are only for information, and aren't settled, since a carrier has a wide orbital, which so small a cell confines. At a charge of 0 the defect can capture a hole from the valence-band top, which frees 1.12 eV. The atoms then move, by 2.9 amu^½ Å in mass-weighted distance, and give 0.03 eV to phonons, so the emission peaks at 1.09 eV. They relax too little within the cell for the phonons' energy to be told from noise, but by a classical estimate the band is 0.09 eV wide at half its height at 300 K. The two states' parabolas cross 10.6 eV up, which is the classical barrier to capture without light. Any error in HSE06's gap passes into these energies.", "This method has missed carriers that trap themselves on low-spin Co in its oxides, so it may miss one on Co here, and a level near a band edge may in truth be deeper. At a charge of −1 the extra electrons spread widely from each of the search's usual starting structures that settled in PBEsol, whose conduction band lies too low. So four distorted starting structures were relaxed again at a k-point where that band lies 0.17 eV higher. None gave a settled structure with those electrons localised in the gap. A DX centre isn't ruled out.", "With the Fermi level at the valence-band top, the formation energy is 4.13 eV at a charge of −1. By these runs that charge is never stable, and in a larger cell the defect may not keep it.", "The remaining notes are on the crystal's structure and ground state.", "At its size, the gap in r²SCAN is typically 20 to 40% too narrow, by our tests, and can be under half the real one."], "on_the_method": {"known_error": "Twenty donors' levels were 0.15 eV from measured ones on average, but the seven deeper than 0.1 eV were 0.4 off and the worst 1.4; formation energies were 0.5 eV off for Schottky and Frenkel pairs, nearly all in halides, and a like calculation of neutral oxygen vacancies was 0.8 eV off."}}, "run_times": {"this_property": ["Our DFT code, r²SCAN single point (24 atoms, 24 k-points): 16 s on 4 vCPUs (Intel Xeon).", "Our DFT code, HSE06 single point with band energies (24 atoms, 75 k-points, bands at 6 k-points): 9.3 min on 32 vCPUs (Intel Xeon).", "Our DFT code, r²SCAN single point with band energies (24 atoms, 64 k-points, bands at 4 k-points): 47 s on 4 vCPUs (Intel Xeon).", "Our DFT code, r²SCAN DFPT Γ-point phonons, permittivity and Born charges with their ground state (24 atoms, 64 k-points, further k-points of its own for the field's response): 4.0 min on 16 vCPUs (Intel Xeon).", "pydefect, finite-size charge corrections, 12 runs: 2 to 3 s each on 4 vCPUs, summing to 25 s.", "Its runs, timed or not, include those on the perfect crystal, and any on an element, but not those behind its hull of competing phases."]}}